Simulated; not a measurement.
{"film": "amorphous In–Ga oxide (In:Ga = 3:1)", "defect": "two H in an oxygen vacancy", "method": "Plane-wave PAW DFT in VASP 6.6.1, with the potentials In_d, Ga_d_GW, Zn, O and H, at 450 eV, in a periodic amorphous cell of about 72 metal atoms, made self-consistent at the one k-point (¼, ¼, ¼). Each run begins with a rough one in PBEsol, which in a charged cell gives a BRMIX warning, as it starts from neutral atoms. Every run is a single point at a structure that r²SCAN relaxed in our DFT code, in a cell that a learned potential had quenched. A defect's structure is a minimum from a search about one site. It needn't be the lowest there, nor its charge the stable one. The cell has one defect for about 100 O, and a uniform background cancels any charge. Its O are matched to the perfect film's by the least movement, which also names any vacant site, and a distance from the defect is from the nearest of that site and its H. r²SCAN and LAK are meta-GGAs, and HSE06 is a screened hybrid. A shift is a core electron's binding energy, as XPS sees it, less its element's mean in the perfect cell. An initial-state shift has no hole, and is that of the depth of r²SCAN's 1s level, for the metals too. A shift with the hole comes from the cost in total energy of taking an electron from one atom's O 1s, In 3d, Ga 2p or Zn 2p shell and out of the cell, while the valence electrons relax, without spin, and the atoms and the other core electrons are held. That cost less the 1s level's depth is set against its mean over eight O, or two atoms of that metal, drawn at random from the perfect cell, and the difference is added to the initial-state shift. A defect's cell is aligned with the perfect one on the levels of the half of the atoms that lie furthest from the defect. The atoms described are any hydroxyl's O, the nearest metal to any H on metal and, where electrons are trapped, the nearby metal or pair of metals whose spheres gain most s electrons in r²SCAN. Beside an H, those must also match the metals that hold the electrons in our DFT code. If that leaves no O or no metal, the most changed one is added, which is that within 4 Å whose 1s level the defect moves most, up or down. In, Ga and Zn count as bonded to O within 2.65, 2.35 and 2.5 Å, and to H within 2.45, 2.2 and 2.25, and H to O within 1.3.", "film's_making": "The film is modelled by 8 cubic, periodic and stoichiometric cells of 180 atoms, with no surface and no hydrogen of their own. A learned potential cooled each from a melt, at 10 K/ps from 1,900 to 700 K, at no pressure. r²SCAN relaxed the cells to zero pressure, though a cube keeps a shear stress of about 1 GPa, and aged them: it put a vacancy (neutral, and +2) or a proton at each O, or a hydride beside each metal atom, relaxed, undid that and relaxed again, and kept any form that was over 0.04 eV lower with no O–O or metal–metal bond. A wider search can still find lower ones. A sputtered or ALD film isn't made so, and its structure may differ.", "known_errors": "An initial-state shift can have the wrong sign beside a defect: in our first 450 or so defects, r²SCAN's hole added 0.4 to 1.0 eV at a hydroxyl, and took 0.3 to 1.0 eV from a metal with trapped electrons, 0.2 ± 0.1 from a hydride's metal and 0.1 ± 0.2 from an O beside a vacancy. Beside a charged defect that was alone, with no free carriers, the shifts would be roughly 0.2 eV higher for each positive charge and lower for each negative one, which can be 100% of them, and that isn't added. The few drawn atoms leave the zero of the shifts with a hole unsure by about 0.04 eV, or 8% of a shift of 0.5 eV. In five defects' cells, a cutoff of 600 eV or four k-points moved r²SCAN's shifts by at most 0.01 eV, or 2% of their mean size. Between gases, such shifts were within about 5% of those of PySCF with all electrons, though each metal had only two or three gases. No larger cell was tried, and no second code has repeated a film.", "lab_check": "Against hydroxyls' measured O 1s shifts in eight crystalline hydroxides and oxyhydroxides, r²SCAN's were 14% (0.16 eV) off on average, mostly too small, which passes our bar of 25%. LAK's and HSE06's were 12% off. In amorphous InGaZnO₄, ZnGa₂O₄ and ZnAl₂O₄, seven separations of O 1s from a metal's line, less the same in that metal's own oxide, were 92% (0.23 eV) off in r²SCAN, which misses that bar, though the sources themselves scatter by 0.1 to 0.3 eV. The shifts of metal–metal bonds in GaSe and InSe had the right sign and were 33% too small, but are too few for a test. No shift at a vacancy or a hydride was checked.", "series": "XPS shifts: pairs of H in oxygen vacancies in amorphous In–Ga oxide (In:Ga = 3:1)", "cell": {"name": "cell 1, site 102", "atoms_with_no_defect": "In54 Ga18 O108", "side_Å": 13.27, "film's_density_g/cm³": 6.51}, "charge": "+2", "hydrogen_is": "one H on metal and a hydroxyl", "metals_about_the_vacant_site_in_the_perfect_film": "In2Ga2", "atoms_within_4_Å_of_the_defect_or_described_below,_by_their_numbers_in_this_cell,_xyz_in_Å": "the vacant site: 0.16 0.02 -0.54; H 179: 0.00 0.00 0.00; H 180: 0.64 -2.20 2.73; O 111: 0.21 -1.98 1.88; Ga 57: 1.03 -0.40 1.16; In 53: -1.90 0.74 -0.26; Ga 61: -0.31 -1.33 -2.26; O 122: -0.95 -2.90 4.33; O 118: 0.10 0.24 -3.11; In 9: -1.97 -2.07 2.63; O 81: 1.70 2.17 -0.31; O 92: -2.10 -0.76 -1.77; In 32: 0.66 2.06 -2.21; O 123: -0.37 -2.64 -0.97; In 17: 0.19 -3.93 0.60; O 80: 1.77 -4.54 3.73; O 169: 1.12 0.60 2.67; O 156: 2.23 -3.62 0.82; O 158: 2.77 -0.45 0.62; O 73: -1.17 2.51 -1.25; O 168: -1.83 1.88 1.44; O 101: -2.68 -0.94 1.02; O 164: 2.23 -1.82 -1.94; In 28: 3.46 -3.81 2.64; In 24: 0.66 -4.03 5.42; O 157: -1.80 -0.29 3.87; O 170: 3.85 -1.93 3.65; O 159: -1.93 -3.74 1.15; Ga 56: 3.31 1.29 0.02; In 20: -0.74 1.49 3.26; In 46: -2.67 -2.50 -0.49; In 50: -0.78 3.63 0.68; O 161: -0.14 -5.78 1.66; In 27: -1.48 -1.33 5.82; O 98: 2.44 0.14 5.26", "atoms": [{"line": "O 1s of atom 111", "is": "a hydroxyl's O", "neighbours_(and_how_many_O_each_metal_has)": "Ga at 1.92 Å (3 O), In at 2.32 Å (6 O), In at 2.34 Å (6 O); H at 0.970 Å", "from_the_defect_Å": 0.97, "in_the_perfect_film": "Ga at 1.81 Å (4 O), In at 2.12 Å (6 O), In at 2.13 Å (6 O)", "moved_from_there_Å": 0.23, "initial-state_shift_in_r²SCAN_eV": 1.53, "of_which_the_change_from_the_perfect_film_eV": 2.1, "shift_with_the_hole_eV": {"r²SCAN": 2.41, "LAK": 2.56, "HSE06": 2.42}}, {"line": "Ga 2p of atom 57", "is": "the nearest metal to an H on metal", "neighbours": "O at 1.81, 1.83 and 1.92 Å; H at 1.60 Å; nearest metal Ga at 3.06 Å", "from_the_defect_Å": 1.6, "in_the_perfect_film": "O at 1.81, 1.85, 1.86 and 1.89 Å; nearest metal Ga at 3.05 Å", "moved_from_there_Å": 0.14, "initial-state_shift_in_r²SCAN_eV": 0.62, "of_which_the_change_from_the_perfect_film_eV": 0.89, "shift_with_the_hole_eV": {"r²SCAN": 0.52, "LAK": 0.53, "HSE06": 0.54}}], "other_atoms_within_4_Å": {"columns": "the atom (and its neighbours), its distance from the defect in Å, its initial-state shift in r²SCAN, and the change in that from the perfect film, in eV", "rows": ["In 53 (5 O and 1 H, was 6 O) 2.05 0.29 0.43", "Ga 61 (4 O, was 5 O) 2.23 0.34 0.43", "O 122 (In4) 2.37 0.09 0.15", "O 118 (In2Ga) 2.58 0.30 0.46", "In 9 (6 O) 2.62 0.09 0.38", "O 81 (In2Ga) 2.66 0.06 0.23", "O 92 (In3Ga) 2.68 0.42 0.41", "In 32 (5 O, was 6 O) 2.69 0.13 0.09", "O 123 (In2Ga, was In3Ga) 2.74 -0.15 0.18", "In 17 (6 O) 2.78 0.10 0.40", "O 80 (In3) 2.79 -0.31 0.11", "O 169 (In2Ga) 2.83 0.10 0.26", "O 156 (In4) 2.86 -0.14 0.09", "O 158 (InGa2) 2.88 0.42 0.24", "O 73 (In4) 2.91 0.36 0.18", "O 168 (In4) 2.99 0.18 0.07", "O 101 (In4) 3.02 0.25 0.24", "O 164 (In3) 3.10 0.11 0.19", "In 28 (6 O) 3.25 -0.57 0.02", "In 24 (6 O) 3.26 -0.20 0.01", "O 157 (In4) 3.30 0.09 0.10", "O 170 (In3) 3.35 0.10 0.15", "O 159 (In4) 3.38 0.30 0.28", "Ga 56 (4 O) 3.44 0.11 0.12", "In 20 (6 O) 3.66 -0.30 0.04", "In 46 (6 O) 3.69 -0.11 0.10", "In 50 (5 O) 3.77 -0.03 0.07", "O 161 (In3) 3.82 0.02 0.10", "In 27 (6 O) 3.85 0.56 0.12", "O 98 (In2Ga) 3.89 0.06 0.05"]}, "initial-state_shifts_in_r²SCAN_of_the_cell's_106_O_other_than_a_hydroxyl's": {"mean_change_from_the_perfect_film_of_the_18_within_4_Å_eV": 0.19, "greatest_eV": {"here": 1.24, "at_the_same_sites_in_the_perfect_film": 1.24}, "number_over_+0.8_eV": {"here": 5, "at_the_same_sites_in_the_perfect_film": 3}}, "rough_addition_to_the_shifts_beside_the_defect_if_it_were_alone,_with_no_background_or_free_carriers,_as_a_point_charge_in_the_film's_calculated_static_permittivity_eV": 0.34, "mean_seconds_for_one_hole_on_16_vCPUs,_with_the_last_two_starting_from_r²SCAN's_orbitals": {"the start in PBEsol": 274, "r²SCAN": 418, "LAK": 478, "HSE06": 2442}, "run_times": ["r²SCAN ground state, with core levels and field gradients, in VASP, 2 runs (180 to 181 atoms): 630 to 640 s each on 16 vCPUs (Intel Xeon).", "single points with a core hole in r²SCAN, then LAK, then HSE06, in VASP, 2 runs (181 atoms): 3,351 to 3,876 s each on 16 vCPUs (AMD EPYC, Intel Xeon).", "LAK ground state, with core levels and field gradients, in VASP (181 atoms): 553 s on 16 vCPUs (AMD EPYC).", "HSE06 ground state, with core levels and field gradients, in VASP (181 atoms): 2,912 s on 16 vCPUs (Intel Xeon)."]}